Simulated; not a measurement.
{"formula": "Ca4Bi2O", "space_group": "P2_1/m", "property": "band gap under pressure", "method": {"name": "r²SCAN+rVV10, from cells of slightly less and more volume with the shape and atoms relaxed, at 0 K", "program": "dft", "known_error": "In our tests of r²SCAN on nine mostly stiff crystals without moments, the gap's dE/d ln V was on average 1.0 eV from the measured one and its dE/dP 7 meV per GPa, though a soft crystal's error per GPa can be many times that."}, "notes": ["The remaining notes are on the crystal's structure and ground state.", "The ground state's two gaps alone don't show whether spin–orbit coupling has inverted the bands.", "Without spin–orbit coupling, the gap in r²SCAN+rVV10 of a compound of Pb, Bi or Po can be far wider than the real one, as it is in PbTe and Bi₂Te₃.", "With spin–orbit coupling a gap in r²SCAN+rVV10 is usually too narrow, unless the bands are inverted, so it needn't be nearer the real one than the gap without."], "caution": "Some of these results are doubtful; see the notes after them.", "values": {"gap_slope_with_pressure_meV_per_GPa": 34.5, "gap_slope_with_log_volume_eV": -1.1, "least_direct_gap_slope_with_log_volume_eV": -1.1, "hydrostatic_bulk_modulus_GPa": 31.8}, "structure": {"cell": {"a": 6.588, "b": 6.947, "c": 9.338, "beta": 110.27}, "sites": [["Ca", "2e", 0.1778, 0.25, 0.0405], ["Ca", "2e", 0.7329, 0.25, 0.6579], ["Ca", "4f", 0.2408, 0.0109, 0.73], ["Bi", "2e", 0.2287, 0.25, 0.4146], ["Bi", "2e", 0.6628, 0.25, 0.9703], ["O", "2e", 0.0762, 0.25, 0.7874]], "relaxed_in": "r²SCAN+rVV10", "starting_structure": "a calculated one from the Alexandria database"}, "ground_state": {"method": "r²SCAN+rVV10", "program": "dft", "energy_above_hull_meV_per_atom": 96, "band_gap_eV": 0.52, "band_gap_with_spin_orbit_eV": 0.15, "magnetic_order": "none"}, "notes_on_the_results": {"notes": ["With 2% less and more volume (steps of 0.02 in ln V), and the shape and atoms relaxed, the pressure changes by +0.66 and −0.61 GPa, which is a bulk modulus of 31.8 GPa. Each 1% of volume changes a by 0.48%, b by 0.35% and c by 0.32%, and the angles too.", "The r²SCAN+rVV10 gap changes by +22 meV when squeezed and by −22 meV when stretched, so dE/d ln V is −1.10 eV and dE/dP is 34.5 meV per GPa.", "The gap stays direct, so the least direct gap has nearly the same slope.", "Spin–orbit coupling more than halves the gap in r²SCAN+rVV10, so these values, which leave it out, may be far off.", "The remaining notes are on the crystal's structure and ground state.", "The crystal lies 96 meV per atom above another structure of this formula, one from the Materials Project in space group I4/mmm."]}, "run_times": {"this_property": ["r²SCAN+rVV10 relaxation in a fixed cell, 7 runs (14 atoms, 96 k-points): from 12 s (1 step) to 35 s (5 steps) on 16 vCPUs (AMD EPYC), summing to 2.6 min.", "r²SCAN+rVV10 single point with band energies, 3 runs (14 atoms, 60 k-points, bands at 56 k-points): 15 s each on 16 vCPUs (AMD EPYC), summing to 45 s.", "Together these used 53 vCPU-minutes."]}}